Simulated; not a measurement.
{"formula": "ZnMnP2O7", "space_group": "P-1", "property": "orbital make-up of the electronic states", "method": {"name": "r²SCAN+U (U = 1.7 eV on Mn), with Löwdin's projections of the states", "program": "our DFT code", "known_error": "In our tests on eleven compounds of Cr to Ni, VASP's U, which acts on other orbitals than our DFT code's, gave the d states 1 to 9 points more of the valence edge, in one made the lowest empty state another band's, and moved the d states' centre up by up to 0.4 eV and the anion's p down by up to 0.6 in the five where those were compared, while another choice of orbitals often changes a share by 10 to 60% of itself."}, "notes": ["Our DFT code projects the states on free atoms' orbitals, made orthogonal by Löwdin's method, and our own script averages over energy, so counts and shares are approximate.", "A shell's centre is the mean energy of the middle 80% of its filled states, over all its element's atoms, and its marks are the means around their 10% and 90% points. Its count includes its share of the bonds, so a formally empty shell has one too.", "What a shell has below the lowest energy that is counted, as in the 2s bands of N, O and F, is left out, so its count can be short.", "In our tests against measurement (in arXiv:1505.05245 and arXiv:2007.11150), r²SCAN put the d states of Zn and Cd 1.6 to 3.2 eV too high.", "Energies are from the valence-band top, and states are counted down to −12 eV, or −17 for Zn 3d. A shell may have gaps between its marks, so its centre is a mean and needn't be a level. Weight in a distant band can pull a mark far out, and the centre too.", "The U lowers the filled states of the shell that it acts on and raises the empty ones, so these figures depend on its size.", "The shares of the highest filled and the lowest empty state are means over any states that are degenerate with them. Those within 0.3 eV can differ, since a flatter band nearby can outweigh that state.", "The remaining notes are on the crystal's structure and ground state.", "In our tests on oxides of divalent Mn or Ni, the gap in r²SCAN with a U was mostly too narrow, by up to 1.8 eV.", "r²SCAN+U can choose the wrong magnetic order, or give one to a crystal that really has none."], "caution": "Some of these results are doubtful; see the notes after them.", "structure": {"cell": {"a": 6.242, "b": 6.696, "c": 7.006, "alpha": 77.03, "beta": 63.78, "gamma": 79.82}, "sites": [["Zn", "2i", 0.1932, 0.1684, 0.3812], ["Mn", "2i", 0.3991, 0.3068, 0.7152], ["P", "2i", 0.1424, 0.6323, 0.1952], ["P", "2i", 0.2645, 0.823, 0.7425], ["O", "2i", 0.0897, 0.7547, 0.9886], ["O", "2i", 0.095, 0.931, 0.6392], ["O", "2i", 0.1103, 0.3431, 0.6235], ["O", "2i", 0.2217, 0.4118, 0.1556], ["O", "2i", 0.3176, 0.7469, 0.2109], ["O", "2i", 0.4012, 0.6335, 0.6451], ["O", "2i", 0.4414, 0.9636, 0.7292]], "relaxed_in": "r²SCAN+U (U = 1.7 eV on Mn)", "starting_structure": "a calculated one from the Materials Project"}, "values": {"filled_shells": {"Zn 3d": {"electrons_per_atom": 10.0, "centre_eV": -5.25, "lower_mark_eV": -6.5, "upper_mark_eV": -3.4}, "Mn 3d": {"electrons_per_atom": 5.1, "centre_eV": -2.29, "lower_mark_eV": -5.0, "upper_mark_eV": -0.5}, "P 3p": {"electrons_per_atom": 1.1, "centre_eV": -6.59, "lower_mark_eV": -10.0, "upper_mark_eV": -3.4}, "O 2p": {"electrons_per_atom": 5.1, "centre_eV": -4.29, "lower_mark_eV": -7.9, "upper_mark_eV": -1.7}}, "shares_within_0.3_eV_of_the_valence_band_top_percent": {"Mn 3d": 56, "O 2p": 36, "P 3p": 1, "the rest": 6}, "shares_within_0.3_eV_of_the_conduction_band_bottom_percent": {"O 2p": 4, "Mn 3d": 2, "P 3p": 2, "the rest": 92}, "shares_of_the_highest_filled_state_percent": {"Mn 3d": 55, "O 2p": 38, "P 3p": 1, "the rest": 6}, "shares_of_the_lowest_empty_state_percent": {"O 2p": 2, "Mn 3d": 2, "P 3p": 2, "the rest": 94}}, "ground_state": {"method": "r²SCAN+U", "program": "our DFT code", "energy_above_hull_meV_per_atom": 30, "magnetic_order": "antiferromagnetic"}, "notes_on_the_results": {"notes": ["The rest of the states lies in shells that aren't named, such as most elements' outer s, or in no orbital, as between the atoms. At the conduction-band bottom it is so large that the named shells are a poor description. Most metals' empty p shells aren't projected on, so their neighbours' counts and shares take in part of that weight.", "The remaining notes are on the crystal's structure and ground state.", "The crystal lies 30 meV per atom above another structure of this formula, one from the Materials Project in space group P2_1/c."]}, "run_times": {"this_property": ["Our DFT code, r²SCAN+U single point with density of states (44 atoms, 36 k-points, 441-point k-mesh for the density of states, spin-polarised): 3.8 min on 16 vCPUs (AMD EPYC)."]}}